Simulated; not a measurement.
{"formula": "Mg6NiAg5", "space_group": "Immm", "property": "electric field gradients and quadrupole couplings", "method": {"name": "r²SCAN", "program": "dft", "known_error": "In our tests on 74 crystals, 83 quadrupole couplings of various elements lay typically 10% from the measured ones, and within 25% four times in five, though small ones can be far off."}, "notes": ["The gradients are for atoms at rest. Vzz is the tensor's principal value of largest size. A coupling is the size of eQVzz/h, for the isotope's tabulated quadrupole moment Q (Stone, IAEA, INDC(NDS)-0833, 2021). A site's number counts its element's sites in the structure's order."], "caution": "Some of these results are doubtful; see the notes after them.", "structure": {"cell": {"a": 4.602, "b": 6.545, "c": 13.801}, "sites": [["Mg", "4g", 0, 0.2338, 0], ["Mg", "8l", 0, 0.2587, 0.3405], ["Ni", "2b", 0, 0.5, 0.5], ["Ag", "2c", 0.5, 0.5, 0], ["Ag", "4i", 0, 0, 0.1718], ["Ag", "4j", 0.5, 0, 0.3325]], "relaxed_in": "r²SCAN", "starting_structure": "a calculated one from the Alexandria database"}, "values": {"sites": {"Mg1": {"Vzz_1e21_V_per_m2": -0.37, "asymmetry": 0.39, "Vzz_axis": "along a", "isotope": "25Mg", "quadrupole_coupling_size_MHz": 1.77, "highest_NQR_line_MHz": 0.517}, "Mg2": {"Vzz_1e21_V_per_m2": -0.32, "asymmetry": 0.16, "Vzz_axis": "along its bonds to Ag and Ni", "isotope": "25Mg", "quadrupole_coupling_size_MHz": 1.52, "highest_NQR_line_MHz": 0.455}, "Ni": {"Vzz_1e21_V_per_m2": null}, "Ag1": {"Vzz_1e21_V_per_m2": -3.11, "asymmetry": 0.4}, "Ag2": {"Vzz_1e21_V_per_m2": 1.76, "asymmetry": 0.29}, "Ag3": {"Vzz_1e21_V_per_m2": null}}}, "ground_state": {"method": "r²SCAN", "program": "dft", "energy_above_hull_meV_per_atom": 28, "magnetic_order": "none"}, "notes_on_the_results": {"notes": ["In 10²¹ V/m², Vzz comes out as −0.47 (asymmetry 0.20) at Ni and −0.61 (asymmetry 0.98) at Ag3. That isn't given as a value, since it changes much with the k-points.", "At Mg1, a coarser mesh of k-points changes the gradient by 13%.", "At Mg2, a coarser mesh of k-points changes the gradient by 9%.", "At Ag1 and Ag2, a coarser mesh of k-points may change the gradient by up to a quarter, or by 0.04 × 10²¹ V/m² where it is small.", "Where the asymmetry is near 1, Vzz's sign and axis say little."]}, "run_times": {"this_property": ["r²SCAN single point with electric field gradients, 2 runs (12 atoms): 10 s (960 k-points) and 12 s (432 k-points) on 16 vCPUs (AMD EPYC)."]}}